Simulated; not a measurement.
{"formula": "C16H17N", "space_group": "P2_1", "property": "electric field gradients and quadrupole couplings", "method": {"name": "r²SCAN+rVV10", "program": "dft", "known_error": "In our tests on 74 crystals, 83 quadrupole couplings of various elements lay typically 10% from the measured ones, and within 25% four times in five, though small ones can be far off."}, "notes": ["The gradients are for atoms at rest. Vzz is the tensor's principal value of largest size. A coupling is the size of eQVzz/h, for the isotope's tabulated quadrupole moment Q (Stone, IAEA, INDC(NDS)-0833, 2021). A site's number counts its element's sites in the structure's order.", "Our tests had no ²H, and no ¹⁴N in a molecule. Where water or a CH₃, NH₃ or NH₄ group turns, a measured coupling is an average, and can be far smaller.", "The remaining notes are on the crystal's structure and ground state.", "In a crystal of molecules, the gap in r²SCAN+rVV10 was typically 35 to 45% narrower than by G₀W₀ in our tests."], "structure": {"cell": {"a": 7.633, "b": 8.63, "c": 9.474, "beta": 98.39}, "sites": [["C", "2a", 0.004, 0, 0.3395], ["C", "2a", 0.034, 0.8185, 0.6941], ["C", "2a", 0.1172, 0.2577, 0.3863], ["C", "2a", 0.1389, 0.0978, 0.4027], ["C", "2a", 0.1463, 0.5609, 0.7421], ["C", "2a", 0.1656, 0.7202, 0.76], ["C", "2a", 0.1899, 0.1858, 0.9157], ["C", "2a", 0.2451, 0.1041, 0.0407], ["C", "2a", 0.2832, 0.1734, 0.8003], ["C", "2a", 0.2814, 0.6374, 0.2854], ["C", "2a", 0.3065, 0.03, 0.4749], ["C", "2a", 0.3953, 0.0108, 0.0497], ["C", "2a", 0.4334, 0.0802, 0.8088], ["C", "2a", 0.4643, 0.5626, 0.3154], ["C", "2a", 0.4781, 0.0652, 0.4231], ["C", "2a", 0.489, 0.9995, 0.9351], ["H", "2a", 0.0193, 0.8756, 0.3529], ["H", "2a", 0.0495, 0.9428, 0.706], ["H", "2a", 0.0733, 0.259, 0.9079], ["H", "2a", 0.1714, 0.1127, 0.1297], ["H", "2a", 0.2207, 0.3336, 0.4371], ["H", "2a", 0.2103, 0.622, 0.3767], ["H", "2a", 0.2032, 0.5853, 0.1918], ["H", "2a", 0.2486, 0.484, 0.793], ["H", "2a", 0.2389, 0.2345, 0.7016], ["H", "2a", 0.282, 0.7675, 0.825], ["H", "2a", 0.2964, 0.9134, 0.517], ["H", "2a", 0.2942, 0.7613, 0.2661], ["H", "2a", 0.3957, 0.4244, 0.0573], ["H", "2a", 0.4386, 0.9447, 0.1459], ["H", "2a", 0.4253, 0.472, 0.5714], ["H", "2a", 0.4462, 0.4372, 0.3319], ["H", "2a", 0.4784, 0.1463, 0.3355], ["N", "2a", 0.4383, 0.1315, 0.5555]], "relaxed_in": "r²SCAN+rVV10", "starting_structure": "a measured one from the Crystallography Open Database"}, "values": {"sites": {"C1": {"Vzz_1e21_V_per_m2": 2.61, "asymmetry": 0.21}, "C2": {"Vzz_1e21_V_per_m2": 3.18, "asymmetry": 0.08}, "C3": {"Vzz_1e21_V_per_m2": 2.71, "asymmetry": 0.12}, "C4": {"Vzz_1e21_V_per_m2": 2.82, "asymmetry": 0.37}, "C5": {"Vzz_1e21_V_per_m2": 3.07, "asymmetry": 0.12}, "C6": {"Vzz_1e21_V_per_m2": 2.97, "asymmetry": 0.08}, "C7": {"Vzz_1e21_V_per_m2": 2.97, "asymmetry": 0.17}, "C8": {"Vzz_1e21_V_per_m2": 3.05, "asymmetry": 0.04}, "C9": {"Vzz_1e21_V_per_m2": 2.8, "asymmetry": 0.08}, "C10": {"Vzz_1e21_V_per_m2": 0.74, "asymmetry": 0.21}, "C11": {"Vzz_1e21_V_per_m2": 2.27, "asymmetry": 0.28}, "C12": {"Vzz_1e21_V_per_m2": 2.98, "asymmetry": 0.17}, "C13": {"Vzz_1e21_V_per_m2": 2.88, "asymmetry": 0.34}, "C14": {"Vzz_1e21_V_per_m2": 2.06, "asymmetry": 0.18}, "C15": {"Vzz_1e21_V_per_m2": 2.25, "asymmetry": 0.48}, "C16": {"Vzz_1e21_V_per_m2": 2.74, "asymmetry": 0.16}, "H1": {"Vzz_1e21_V_per_m2": 2.87, "asymmetry": 0.08, "isotope": "2H", "quadrupole_coupling_size_MHz": 0.198, "highest_NQR_line_MHz": 0.152}, "H2": {"Vzz_1e21_V_per_m2": 2.87, "asymmetry": 0.05, "isotope": "2H", "quadrupole_coupling_size_MHz": 0.199, "highest_NQR_line_MHz": 0.152}, "H3": {"Vzz_1e21_V_per_m2": 2.86, "asymmetry": 0.06, "isotope": "2H", "quadrupole_coupling_size_MHz": 0.198, "highest_NQR_line_MHz": 0.151}, "H4": {"Vzz_1e21_V_per_m2": 2.87, "asymmetry": 0.06, "isotope": "2H", "quadrupole_coupling_size_MHz": 0.198, "highest_NQR_line_MHz": 0.152}, "H5": {"Vzz_1e21_V_per_m2": 2.92, "asymmetry": 0.04, "isotope": "2H", "quadrupole_coupling_size_MHz": 0.201, "highest_NQR_line_MHz": 0.153}, "H6": {"Vzz_1e21_V_per_m2": 2.75, "asymmetry": 0.03, "isotope": "2H", "quadrupole_coupling_size_MHz": 0.19, "highest_NQR_line_MHz": 0.144}, "H7": {"Vzz_1e21_V_per_m2": 2.81, "asymmetry": 0.03, "isotope": "2H", "quadrupole_coupling_size_MHz": 0.194, "highest_NQR_line_MHz": 0.147}, "H8": {"Vzz_1e21_V_per_m2": 2.9, "asymmetry": 0.06, "isotope": "2H", "quadrupole_coupling_size_MHz": 0.2, "highest_NQR_line_MHz": 0.153}, "H9": {"Vzz_1e21_V_per_m2": 2.87, "asymmetry": 0.05, "isotope": "2H", "quadrupole_coupling_size_MHz": 0.198, "highest_NQR_line_MHz": 0.151}, "H10": {"Vzz_1e21_V_per_m2": 2.86, "asymmetry": 0.06, "isotope": "2H", "quadrupole_coupling_size_MHz": 0.198, "highest_NQR_line_MHz": 0.151}, "H11": {"Vzz_1e21_V_per_m2": 2.74, "asymmetry": 0.1, "isotope": "2H", "quadrupole_coupling_size_MHz": 0.189, "highest_NQR_line_MHz": 0.147}, "H12": {"Vzz_1e21_V_per_m2": 2.81, "asymmetry": 0.03, "isotope": "2H", "quadrupole_coupling_size_MHz": 0.194, "highest_NQR_line_MHz": 0.147}, "H13": {"Vzz_1e21_V_per_m2": 2.82, "asymmetry": 0.07, "isotope": "2H", "quadrupole_coupling_size_MHz": 0.195, "highest_NQR_line_MHz": 0.15}, "H14": {"Vzz_1e21_V_per_m2": 2.89, "asymmetry": 0.06, "isotope": "2H", "quadrupole_coupling_size_MHz": 0.2, "highest_NQR_line_MHz": 0.153}, "H15": {"Vzz_1e21_V_per_m2": 2.79, "asymmetry": 0.08, "isotope": "2H", "quadrupole_coupling_size_MHz": 0.193, "highest_NQR_line_MHz": 0.149}, "H16": {"Vzz_1e21_V_per_m2": 2.5, "asymmetry": 0.05, "isotope": "2H", "quadrupole_coupling_size_MHz": 0.173, "highest_NQR_line_MHz": 0.132}, "H17": {"Vzz_1e21_V_per_m2": 2.84, "asymmetry": 0.06, "isotope": "2H", "quadrupole_coupling_size_MHz": 0.196, "highest_NQR_line_MHz": 0.15}, "N": {"Vzz_1e21_V_per_m2": -8.09, "asymmetry": 0.77, "Vzz_axis": "at 67° to its shortest bond (to C)", "isotope": "14N", "quadrupole_coupling_size_MHz": 4.0, "highest_NQR_line_MHz": 3.76}}}, "ground_state": {"method": "r²SCAN+rVV10", "program": "dft", "energy_above_hull_meV_per_atom": 169, "magnetic_order": "none"}, "notes_on_the_results": {"notes": ["By Löwdin's projections, N's p orbital along the axis of Vzz holds 1.59 electrons, and the two across it 1.14 each on average. These counts move charge from anions to cations, so they compare only between sites with like neighbours, and to about 0.03 electron. In our tests such counts followed large changes of a gradient, but not always those of about 10%.", "The remaining notes are on the crystal's structure and ground state.", "Its volume ends 6% smaller than in the measured structure from which it began. The calculation leaves out thermal and zero-point expansion."]}, "run_times": {"this_property": ["r²SCAN+rVV10 single point with electric field gradients (68 atoms, 60 k-points): 21 s on 16 vCPUs (AMD EPYC).", "r²SCAN+rVV10 single point (68 atoms, 60 k-points): 36 s on 16 vCPUs (AMD EPYC).", "Together these used 15 vCPU-minutes."]}}